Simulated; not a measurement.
{"formula": "Ba3Te2S", "space_group": "Immm", "property": "electric field gradients and quadrupole couplings", "method": {"name": "r²SCAN+rVV10", "program": "dft", "known_error": "In our tests on 74 crystals, 83 quadrupole couplings of various elements lay typically 10% from the measured ones, and within 25% four times in five, though small ones can be far off."}, "notes": ["The gradients are for atoms at rest. Vzz is the tensor's principal value of largest size. A coupling is the size of eQVzz/h, for the isotope's tabulated quadrupole moment Q (Stone, IAEA, INDC(NDS)-0833, 2021). A site's number counts its element's sites in the structure's order.", "Spin–orbit coupling is left out, which can move the gradients at and beside Te. In our tests it moved some heavy elements' by next to nothing, and Bi's in Bi₂Se₃ by over half.", "The remaining notes are on the crystal's structure and ground state.", "The gap in r²SCAN+rVV10 is typically 20 to 30% too narrow, by our tests.", "With spin–orbit coupling a gap in r²SCAN+rVV10 is usually too narrow, so it needn't be nearer the real one than the gap without."], "caution": "The crystal's structure or ground state is in some doubt; see the notes after the results.", "structure": {"cell": {"a": 4.781, "b": 6.851, "c": 14.483}, "sites": [["Ba", "2a", 0, 0, 0], ["Ba", "4i", 0, 0, 0.3485], ["Te", "4j", 0.5, 0, 0.1707], ["S", "2d", 0.5, 0, 0.5]], "relaxed_in": "r²SCAN+rVV10", "starting_structure": "a calculated one from the Alexandria database"}, "values": {"sites": {"Ba1": {"Vzz_1e21_V_per_m2": 5.05, "asymmetry": 0.34, "isotope": "137Ba", "quadrupole_coupling_size_MHz": 28.8, "highest_NQR_line_MHz": 14.7}, "Ba2": {"Vzz_1e21_V_per_m2": 1.35, "asymmetry": 0.35, "isotope": "137Ba", "quadrupole_coupling_size_MHz": 7.7, "highest_NQR_line_MHz": 3.93}, "Te": {"Vzz_1e21_V_per_m2": 1.91, "asymmetry": 0.2}, "S": {"Vzz_1e21_V_per_m2": 1.4, "asymmetry": 0.76, "Vzz_axis": "along b (towards a neighbouring Ba)", "isotope": "33S", "quadrupole_coupling_size_MHz": 2.35, "highest_NQR_line_MHz": 1.28}}}, "ground_state": {"method": "r²SCAN+rVV10", "program": "dft", "energy_above_hull_meV_per_atom": 40, "magnetic_order": "none"}, "notes_on_the_results": {"notes": ["By Löwdin's projections, S's p orbital along the axis of Vzz holds 1.62 electrons, and the two across it 1.63 each on average. These counts move charge from anions to cations, so they compare only between sites with like neighbours, and to about 0.03 electron. In our tests an imbalance of under 0.2 electron followed the gradient poorly.", "The remaining notes are on the crystal's structure and ground state.", "Another structure of this formula, one from OQMD in space group P-3m1, lies 12 meV per atom below the crystal."]}, "run_times": {"this_property": ["r²SCAN+rVV10 single point with electric field gradients (6 atoms, 160 k-points): 16 s on 4 vCPUs (AMD EPYC).", "r²SCAN+rVV10 single point (6 atoms, 160 k-points): 14 s on 4 vCPUs (AMD EPYC).", "Together these used 2.0 vCPU-minutes."]}}